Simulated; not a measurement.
{"formula": "Sc3FeSi3", "space_group": "Pnma", "property": "relaxed structure and formation energy", "method": {"name": "r²SCAN", "program": "dft", "known_error": "On magnetic metals in our tests, it missed measured formation enthalpies by 0.08 eV per atom and volumes by 2% on average. Its competing phases and elements may have used any of our builds. Put on one zero, their energies agreed within 0.13 meV per atom in nine of ten, but about one magnetic run in fifty ended in another state."}, "notes": ["A learned potential took the relaxation's first steps, and DFT finished it. No distortion of lower symmetry was looked for, except any that an order of spins or orbitals brings, so the crystal may be unstable against one.", "The hull is built from a list of measured and predicted phases of these elements, in the same method. Most of those were relaxed by a learned potential and then loosely by DFT, which in a few left the potential's cell as it was.", "In our tests the cohesive energies of 22 transition metals missed by 0.4 eV per atom on average, and a compound carries its elements' errors in proportion.", "The states at the Fermi level are averaged over about 0.1 eV.", "A label such as Sc1 counts that element's sites, in the structure's order.", "The formation energy is relative to hcp Sc (ferromagnetic in r²SCAN, unlike the real metal; the moments lower that metal by about 40 meV per Sc atom), ferromagnetic bcc Fe and diamond Si.", "r²SCAN puts the magnetic metals Cr, Fe and Co too low in energy beside many of their compounds, so one that has been made can seem unstable, most of all where that element is among its competing phases. In our tests, the formation energies of CoSb, Co₂P, Zr₂Co, HfCo₂, FeGe, FeSi and Cr₃Si lay about 0.1 to 0.2 eV per atom above measured ones, but those of Pt's alloys with Cr or Fe (CrPt₃, FePt, FePt₃ and Fe₃Pt) lay about as far below.", "r²SCAN can give a metal moments that are too large, or that the real one lacks, and can choose the wrong order."], "structure": {"cell": {"a": 11.738, "b": 3.928, "c": 10.229}, "sites": [["Sc", "4c", 0.0224, 0.25, 0.1215], ["Sc", "4c", 0.1027, 0.25, 0.4231], ["Sc", "4c", 0.3012, 0.25, 0.1643], ["Fe", "4c", 0.1769, 0.25, 0.885], ["Si", "4c", 0.0413, 0.25, 0.694], ["Si", "4c", 0.3225, 0.25, 0.5151], ["Si", "4c", 0.3412, 0.25, 0.7516]], "relaxed_in": "r²SCAN", "before_relaxation": {"source": "a guess, made by putting other elements into another crystal's structure, and relaxing or resizing it with learned potentials", "space_group": "Pnma", "cell": {"a": 11.748, "b": 3.981, "c": 10.208}, "sites": [["Sc", "4c", 0.0231, 0.25, 0.1238], ["Sc", "4c", 0.1024, 0.25, 0.4222], ["Sc", "4c", 0.2992, 0.25, 0.1626], ["Fe", "4c", 0.1768, 0.25, 0.8849], ["Si", "4c", 0.0434, 0.25, 0.6952], ["Si", "4c", 0.3259, 0.25, 0.5145], ["Si", "4c", 0.3412, 0.25, 0.7531]]}}, "values": {"formation_energy_eV_per_atom": -0.747, "energy_above_hull_meV_per_atom": 17, "cohesive_energy_eV_per_atom": 5.14, "band_gap_eV": 0.0, "states_at_fermi_level_per_eV_per_atom": 0.4, "unenhanced_sommerfeld_coefficient_mJ_per_K2_per_mol_of_atoms": 0.93, "density_g_per_cm3": 3.87, "volume_Å3_per_atom": 16.84, "magnetic_order": "antiferromagnetic", "kind_of_order_is_decided_in_this_method": true, "net_moment_μB_per_formula_unit": 0.0, "dimensions_of_bonding": 3, "is_polar": false, "nearest_neighbours_Å": {"Fe–Si": 2.36, "Si–Si": 2.41, "Sc–Si": 2.71}, "neighbours": {"Sc1": "7 Si at 2.73 to 2.89 Å, 3 Fe (1 at 3.02 and 2 at 3.05 Å) and 5 Sc at 3.21 to 3.40 Å", "Sc2": "6 Si at 2.71 to 2.86 Å, 7 Sc at 3.23 to 3.65 Å and 2 Fe at 3.27 Å", "Sc3": "6 Si (2 at 2.71, 2 at 2.73 and 2 at 2.88 Å), 3 Fe (2 at 3.00 and 1 at 3.21 Å) and 6 Sc at 3.30 to 3.65 Å [1 more Si at 3.60 Å]", "Fe": "4 Si (1 at 2.36, 2 at 2.37 and 1 at 2.52 Å) and 8 Sc at 3.00 to 3.27 Å", "Si1": "1 Si at 2.41 Å, 1 Fe at 2.52 Å and 7 Sc at 2.71 to 2.86 Å", "Si2": "2 Fe at 2.37 Å, 1 Si at 2.43 Å and 6 Sc at 2.73 to 2.89 Å", "Si3": "1 Fe at 2.36 Å, 2 Si at 2.41 and 2.43 Å and 6 Sc (2 at 2.71, 2 at 2.73 and 2 at 2.86 Å)"}, "shortest_distances_of_other_pairs_Å": {"Fe–Fe": 3.93}, "lowest_mixture_of_other_formulas": [{"formula": "Sc2FeSi2", "space_group": "C2/m", "share_of_atoms": 0.714, "formation_energy_eV_per_atom": -0.722, "structure_is_from": "the Materials Project"}, {"formula": "ScSi", "space_group": "Cmcm", "share_of_atoms": 0.286, "formation_energy_eV_per_atom": -0.87, "structure_is_from": "the Materials Project"}], "energy_above_that_mixture_meV_per_atom": 17}, "notes_on_the_results": {"notes": ["Another structure of this formula, one built by analogy with a form of Sc₃NiSi₃, in space group C2/m, lies 15 meV per atom below the crystal. That structure has a formation energy of −0.762 eV per atom and 16.9 Å³ per atom, and is listed with 14 atoms in its primitive cell. On its own mesh of k-points, that structure's gap is zero in r²SCAN.", "The relaxed crystal is itself among the listed phases, one built by analogy with a form of Sc₃RuSi₃."]}, "run_times": {"relaxation_and_ground_state": ["The learned potential PET-OMat, first guess at the structure, which DFT may not use (28 atoms): 14 s on 4 vCPUs (AMD EPYC).", "r²SCAN single point (28 atoms, 20 k-points, spin-polarised): 79 s on 4 vCPUs (Intel Xeon).", "r²SCAN single point, 24 runs: from 11 s (28 atoms, 108 k-points, spin-polarised, light settings) to 3.5 min (28 atoms, 224 k-points, spin-polarised) on 16 vCPUs, summing to 25 min.", "r²SCAN relaxation, 3 runs (spin-polarised): from 2.1 min (28 atoms, 84 k-points, 6 steps) to 3.0 min (28 atoms, 84 k-points, 5 steps) on 16 vCPUs (Intel Xeon), summing to 7.5 min.", "r²SCAN single point with band energies (56 atoms, 112 k-points, bands at 104 k-points, spin-polarised): 5.8 min on 16 vCPUs (Intel Xeon).", "Together these used 10 vCPU-hours."]}}